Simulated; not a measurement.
{"formula": "LaMnAs2", "space_group": "P4/nmm", "property": "plasma frequency and Fermi velocity", "method": {"name": "r²SCAN", "program": "The DFT code and BoltzTraP2 26.3.1", "known_error": "In our tests on 28 metals, its plasma frequencies missed the measured ones by 13% in the median and were mostly too high, most of all in the magnets Fe and FeSn, at 1.7 and 2.6 times the measured."}, "notes": ["BoltzTraP2 interpolated the bands from 9009 irreducible k-points. The sums over the Fermi surface are at 300 K, without spin–orbit coupling, averaged over magnetic domains. The plasma frequency is Drude's, unscreened. All electrons are taken to have one mean free path λ, which isn't calculated. Correlations that make electrons heavier are left out.", "These are the figures of the magnetic order that is given, and can change much with that order.", "The remaining notes are on the crystal's structure and ground state.", "A non-collinear magnetic order, of which none was calculated, may be lower.", "r²SCAN can give a metal moments that are too large, or that the real one lacks, and can choose the wrong order."], "caution": "The crystal's structure or ground state is in some doubt; see the notes after the results.", "structure": {"origin_choice": 2, "cell": {"a": 4.064, "c": 10.679}, "sites": [["La", "2c", 0.25, 0.25, 0.2777], ["Mn", "2a", 0.75, 0.25, 0], ["As", "2b", 0.75, 0.25, 0.5], ["As", "2c", 0.25, 0.25, 0.8506]], "relaxed_in": "r²SCAN", "starting_structure": "a calculated one from the Alexandria database"}, "values": {"plasma_frequency_eV": 3.36, "rms_fermi_velocity_1e5_m_per_s": 5.26, "resistivity_times_mean_free_path_1e-16_ohm_m2": 27.5, "lowest_plasma_frequency_eV": 0.89, "highest_plasma_frequency_eV": 4.06, "resistivity_times_mean_free_path_along_best_axis_1e-16_ohm_m2": 19.3, "resistivity_times_mean_free_path_along_worst_axis_1e-16_ohm_m2": 186}, "ground_state": {"method": "r²SCAN", "program": "dft", "energy_above_hull_meV_per_atom": 96, "magnetic_order": "antiferromagnetic"}, "notes_on_the_results": {"notes": ["The plasma frequency is 4.06 eV in the ab plane and 0.89 along c, with a root mean square of 3.36. On their own k-mesh, these sums have 0.34 states per eV and atom at the Fermi level.", "The resistivity times λ is 19.3 × 10⁻¹⁶ Ω m² in the ab plane and 186 along c, with a harmonic mean of 27.5.", "The remaining notes are on the crystal's structure and ground state.", "In its magnetic order, a distortion strains the crystal by up to 0.9% and shifts atoms by up to 0.04 Å, which is averaged out in the structure that is given."]}, "run_times": {"this_property": ["r²SCAN single point with band energies, 31 runs (16 atoms, 240 k-points, spin-polarised): from 33 s (bands at 59 k-points) to 5.2 min (bands at 601 k-points) on 16 vCPUs, summing to 60 min.", "BoltzTraP2, band interpolation and Boltzmann transport, 4 runs (16 atoms): from 5 s (10 bands, 59 irreducible k-points) to 25 s (12 bands, 1,176 irreducible k-points) on 4 vCPUs (Intel Xeon), summing to 47 s.", "BoltzTraP2, band interpolation and Boltzmann transport, 2 runs (16 atoms, 12 bands): 27 s (3,202 irreducible k-points) and 3.6 min (9,009 irreducible k-points) on 32 vCPUs (AMD EPYC).", "Together these used 18 vCPU-hours."]}}